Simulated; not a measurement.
{"formula": "Cs2CO3", "space_group": "P6_3/mmc", "property": "lattice thermal conductivity", "of": {"temperature_K": 300}, "method": {"name": "harmonic phonons by finite displacements in r²SCAN", "program": "Our DFT code for the forces and phonopy 4.13 for the interpolation, with our own scripts for the force constants and sums", "known_error": "In our tests of r²SCAN, 11 of 136 crystals with a measured structure had an imaginary mode, and in 7 crystals whose lowest mode was at 20i to 73i cm⁻¹, VASP's lay within 9 cm⁻¹ of it."}, "notes": ["The remaining notes are on the crystal's structure and ground state.", "The gap in r²SCAN is typically 20 to 30% too narrow, by our tests."], "caution": "Some of these results are doubtful; see the notes after them.", "structure": {"cell": {"a": 6.298, "c": 7.525}, "sites": [["Cs", "2a", 0, 0, 0], ["Cs", "2c", "1/3", "2/3", 0.25], ["C", "2d", "1/3", "2/3", 0.75], ["O", "6h", 0.7852, 0.5704, 0.25]], "relaxed_in": "r²SCAN", "starting_structure": "a calculated one from the Materials Cloud three-dimensional crystals database, as copied in the data set Massive Atomic Diversity"}, "values": {"conductivity_W_per_m_K": null}, "ground_state": {"method": "r²SCAN", "program": "our DFT code", "energy_above_hull_meV_per_atom": 14, "magnetic_order": "none"}, "notes_on_the_results": {"notes": ["No conductivity was calculated, since the Boltzmann equation needs every phonon to be real.", "There are imaginary modes at 8 of the 8 wavevectors that were calculated. The lowest calculated mode is 39i cm⁻¹ at M. It has 51% of its kinetic energy on O and 48% on Cs, and moves the atoms mostly along c. O moves furthest. So the crystal would distort at 0 K, unless zero-point motion prevents it. Heat can make such a structure stable, which harmonic phonons can't show.", "The remaining notes are on the crystal's structure and ground state.", "The crystal lies 14 meV per atom above another structure of this formula, one from the Materials Project in space group P2_1/c."]}, "run_times": {"this_property": ["Our DFT code, r²SCAN single point, 9 runs (12 atoms, 4×4×4 k-mesh): 5 to 19 s each on 4 vCPUs (AMD EPYC), summing to 2.1 min.", "Our DFT code, r²SCAN single point, 39 runs: from 9 s (24 atoms, 32 k-points) to 23 s (48 atoms, 16 k-points) on 16 vCPUs, summing to 10 min.", "Our DFT code, r²SCAN DFPT permittivity and Born charges with their ground state (12 atoms, 48 k-points, further k-points of its own for the field's response): 9 s on 16 vCPUs (AMD EPYC).", "phonopy, phonon spectrum and thermal properties from given force constants (12 atoms): 3 s on 4 vCPUs (AMD EPYC).", "phonopy, phonon density of states from given force constants (12 atoms): 2 s on 4 vCPUs (AMD EPYC).", "Together these used 3.0 vCPU-hours."]}}